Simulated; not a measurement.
{"formula": "AgHg4F10", "space_group": "C2/m", "property": "relaxed structure and formation energy", "method": {"name": "r²SCAN", "program": "our DFT code", "known_error": "On oxides and halides in our tests, it missed measured formation enthalpies by 0.07 eV per atom and volumes by 1% on average. Its competing phases and elements may have used any of our builds. Put on one zero, their energies agreed within 0.13 meV per atom in nine of ten, but about one magnetic run in fifty ended in another state."}, "notes": ["A learned potential took the relaxation's first steps, and DFT finished it. No distortion of lower symmetry was looked for, except any that an order of spins or orbitals brings, so the crystal may be unstable against one.", "The values with spin–orbit coupling rest on a further run, with no atom moved and the spins started along c. All the others leave it out. In our tests on six compounds, our DFT code and VASP differed by 0.01 eV per atom on average in the coupling's effect on the formation energy.", "The hull is built from a list of measured and predicted phases of these elements, in the same method. Most of those were relaxed by a learned potential and then loosely by DFT, which in a few left the potential's cell as it was.", "In our tests the cohesive energies of 22 transition metals missed by 0.4 eV per atom on average, and a compound carries its elements' errors in proportion.", "A label such as Hg1 counts that element's sites, in the structure's order.", "The formation energy is relative to fcc Ag, solid Hg and F₂ molecules.", "Its gap is called direct or indirect in the zone of the magnetic cell, which is twice as large as the crystal's primitive cell and folds its bands.", "r²SCAN can choose the wrong magnetic order, or give one to a crystal that really has none."], "caution": "Some of these results are doubtful; see the notes after them.", "structure": {"cell": {"a": 27.643, "b": 3.952, "c": 3.888, "beta": 96.25}, "sites": [["Ag", "2a", 0, 0, 0], ["Hg", "4i", 0.1995, 0, 0.21], ["Hg", "4i", 0.4015, 0, 0.3581], ["F", "4i", 0.0475, 0, 0.6276], ["F", "4i", 0.1482, 0, 0.6685], ["F", "4i", 0.2496, 0, 0.7496], ["F", "4i", 0.3503, 0, 0.8305], ["F", "4i", 0.4513, 0, 0.8785]], "relaxed_in": "r²SCAN", "before_relaxation": {"source": "a calculated one from the Alexandria database", "space_group": "I4/mmm", "cell": {"a": 3.973, "c": 28.061}, "sites": [["Ag", "2a", 0, 0, 0], ["Hg", "4e", 0, 0, 0.1994], ["Hg", "4e", 0, 0, 0.4018], ["F", "4d", 0, 0.5, 0.25], ["F", "8g", 0, 0.5, 0.0477], ["F", "8g", 0, 0.5, 0.1489]]}}, "values": {"formation_energy_eV_per_atom": -1.542, "energy_above_hull_meV_per_atom": 17, "cohesive_energy_eV_per_atom": 2.44, "band_gap_eV": 0.8, "gap_is_direct": true, "least_direct_gap_eV": 0.8, "density_g_per_cm3": 8.65, "volume_Å3_per_atom": 14.07, "magnetic_order": "antiferromagnetic", "kind_of_order_is_decided_in_this_method": true, "net_moment_μB_per_formula_unit": 0.0, "formation_energy_with_spin_orbit_eV_per_atom": -1.524, "band_gap_with_spin_orbit_eV": 0.79, "dimensions_of_bonding": 3, "is_polar": false, "nearest_neighbours_Å": {"Ag–F": 2.06, "Hg–F": 2.32}, "neighbours": {"Ag": "8 F (2 at 2.06, 4 at 2.41 and 2 at 2.64 Å, the nearest two 180° apart) [distorted AgF₈ cube]", "Hg1 and Hg2": "8 F at 2.32 to 2.44 Å [HgF₈ cube]", "F1": "2 Ag at 2.06 and 2.64 Å and 2 Hg at 2.42 Å", "F2, F3 and F4": "4 Hg at 2.36 to 2.44 Å", "F5": "2 Hg at 2.32 and 2.44 Å and 2 Ag at 2.41 Å"}, "shortest_distances_of_other_pairs_Å": {"Ag–Hg": 3.75, "Ag–Ag": 3.89, "Hg–Hg": 3.89}, "lowest_mixture_of_other_formulas": [{"formula": "HgF2", "space_group": "Fm-3m", "share_of_atoms": 0.6, "formation_energy_eV_per_atom": -1.614, "structure_is_from": "the Materials Project"}, {"formula": "AgHgF4", "space_group": "I4/mcm", "share_of_atoms": 0.4, "formation_energy_eV_per_atom": -1.477, "structure_is_from": "Alexandria"}], "energy_above_that_mixture_meV_per_atom": 17}, "notes_on_the_results": {"notes": ["The crystal's relaxation began in space group I4/mmm with 15 atoms in the primitive cell, and didn't keep that symmetry.", "Through its 8 F, Ag shares edges with 4 Ag and 8 Hg. Through its 8 F, Hg1 shares edges with 12 Hg. Through its 8 F, Hg2 shares edges with 4 Ag and 8 Hg.", "No other structure of this formula was found to lie lower.", "Against the structure on which the magnetic orders were first compared, the lowest one's relaxation strains the crystal by up to 1.9% and shifts atoms by up to 0.31 Å.", "Without a U, the gap in r²SCAN of a compound with moments on an open d shell can be several times too narrow."]}, "run_times": {"relaxation_and_ground_state": ["The learned potential PET-MAD, first guess at the structure, which DFT may not use (15 atoms): 12 s on 4 vCPUs (AMD EPYC).", "Our DFT code, r²SCAN single point, 8 runs (15 atoms): from 9 s (81 k-points, spin-polarised, light settings) to 15 s (200 k-points, spin-polarised, light settings) on 4 vCPUs (AMD EPYC), summing to 1.7 min.", "Our DFT code, r²SCAN single point, 8 runs (spin-polarised, light settings): from 9 s (30 atoms, 64 k-points) to 3.2 min (60 atoms, 128 k-points) on 16 vCPUs, summing to 5.0 min.", "Our DFT code, r²SCAN relaxation, 7 runs (spin-polarised): from 15 s (15 atoms, 200 k-points, 6 steps) to 3.0 min (60 atoms, 60 k-points, 10 steps) on 16 vCPUs (AMD EPYC), summing to 6.2 min.", "Our DFT code, r²SCAN single point with band energies, 3 runs (30 atoms, spin-polarised): from 12 s (40 k-points, bands at 8 k-points) to 43 s (96 k-points, bands at 111 k-points) on 16 vCPUs (AMD EPYC), summing to 81 s.", "Our DFT code, r²SCAN+SOC single point with band energies (30 atoms, 40 k-points, bands at 8 k-points): 35 s on 16 vCPUs (AMD EPYC).", "Together these used 3.6 vCPU-hours."]}}